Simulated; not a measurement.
{"formula": "Ni2Pt2Cu", "space_group": "Immm", "property": "electric field gradients and quadrupole couplings", "method": {"name": "r²SCAN", "program": "our DFT code", "known_error": "These runs use our DFT code's usual PAW data, as the ground state did."}, "notes": ["The gradients are for atoms at rest. Vzz is the tensor's principal value of largest size. A coupling is the size of eQVzz/h, for the isotope's tabulated quadrupole moment Q (Stone, IAEA, INDC(NDS)-0833, 2021).", "Spin–orbit coupling is left out, which can move the gradients at and beside Pt. In our tests it moved some heavy elements' by next to nothing, and Bi's in Bi₂Se₃ by over half.", "We haven't compared a gradient at Pt with measurement, so the known error doesn't cover it.", "The gradients are those of the magnetic state, whose order, uneven filling of the orbitals or slight distortion can give a site a gradient or an asymmetry that the structure's symmetry forbids. Where it makes a site's atoms differ, the largest is given. An NQR line leaves out the hyperfine field of that order, which would split it.", "The remaining notes are on the crystal's structure and ground state.", "r²SCAN can give a metal moments that are too large, or that the real one lacks, and can choose the wrong order."], "caution": "Some of these results are doubtful; see the notes after them.", "values": {"sites": {"Ni": {"Vzz_1e21_V_per_m2": 2.9, "asymmetry": 0.03, "isotope": "61Ni", "quadrupole_coupling_size_MHz": 11.4, "highest_NQR_line_MHz": 5.69}, "Pt": {"Vzz_1e21_V_per_m2": -7.77, "asymmetry": 0.93, "Vzz_axis": "along a (towards a neighbouring Pt)"}, "Cu": {"Vzz_1e21_V_per_m2": -0.81, "asymmetry": 0.41, "isotope": "63Cu", "quadrupole_coupling_size_MHz": 4.29, "highest_NQR_line_MHz": 2.2}}}, "structure": {"cell": {"a": 2.717, "b": 3.535, "c": 13.323}, "sites": [["Ni", "4i", 0, 0, 0.2044], ["Pt", "4i", 0, 0, 0.3953], ["Cu", "2a", 0, 0, 0]], "relaxed_in": "r²SCAN", "starting_structure": "a calculated one from the Alexandria database"}, "ground_state": {"method": "r²SCAN", "program": "our DFT code", "energy_above_hull_meV_per_atom": 30, "magnetic_order": "ferromagnetic"}, "notes_on_the_results": {"notes": ["By Löwdin's projections in our DFT code, Pt's d orbitals hold 9.11 electrons, and dxy + dx²−y² − (dxz + dyz)/2 − dz² is +0.05, with z along the axis of Vzz. These counts move charge from anions to cations, so they compare only between sites with like neighbours, and to about 0.03 electron. A positive imbalance makes Vzz more positive, but uneven p orbitals, which aren't counted, often outweigh it.", "The gradient at Pt is what is left of large parts that cancel.", "The gradient at Ni is less sure than the known error says. In our repeats of gradients over 0.3 × 10²¹ V/m² that passed our other checks, our DFT code's and VASP's sizes differed by over a quarter at 17 of 48 sites of Ni, against 4% of the sites of most other elements.", "At Ni and Cu, a coarser mesh of k-points may change the gradient by up to a quarter, or by 0.04 × 10²¹ V/m² where it is small.", "Where the asymmetry is near 1, Vzz's sign and axis say little."]}, "run_times": {"this_property": ["Our DFT code, r²SCAN single point with electric field gradients (5 atoms, 7,500 k-points, spin-polarised): 40 s on 16 vCPUs (Intel Xeon).", "Our DFT code, r²SCAN single point with electric field gradients on a coarser k-mesh as a check (5 atoms, 3,125 k-points, spin-polarised): 4.8 min on 4 vCPUs (Intel Xeon).", "Our DFT code, r²SCAN single point (5 atoms, 1,620 k-points, spin-polarised): 80 s on 4 vCPUs (AMD EPYC).", "Together these used 35 vCPU-minutes."]}}